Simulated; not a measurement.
{"formula": "LaMg3Al8", "space_group": "P3m1", "property": "optical response and colour of a metal", "method": {"name": "r²SCAN", "program": "dft", "known_error": "In our tests on 21 metals, its reflectance near 633 nm missed the measured one by 4 percentage points in the median, but by 19 to 28 in copper, TiN and AuAl₂, and in an earlier test by 38 in VN."}, "notes": ["The spectrum is that of independent particles, without local fields or spin–orbit coupling. The free electrons' damping isn't calculated, but taken as 0.1 eV. The transitions between bands are smeared by 0.1 eV, and their lifetimes, which would smooth peaks and dips, are left out.", "A reflectance is a flat surface's at normal incidence, and the colour is that of its mirror reflection in daylight. They and ε are means over polarisations. The film is free-standing and has that mean ε, and the sunlight is AM1.5G. The sphere is far smaller than the wavelength, and a value for a range is a mean over photon energy. The dip is the lowest clear local minimum from 390 to 750 nm, and its place is only rough.", "r²SCAN misplaces the f levels of La, so the transitions from or to them are unreliable.", "The lowest plasmon is taken as the first energy at which ε₁ rises through zero with an ε₂ under 2, or under 5 if that zero is sharp. The strongest peak of energy loss can lie far higher. Over 8 eV ε₁ often grazes zero, so the plasmon can be many eV wide, and another zero could have counted. Its energy hasn't been tested against measurement."], "structure": {"cell": {"a": 5.545, "c": 8.787}, "sites": [["La", "1a", 0, 0, 0], ["Mg", "1a", 0, 0, 0.3798], ["Mg", "1b", "1/3", "2/3", 0.4997], ["Mg", "1b", "1/3", "2/3", 0.8574], ["Al", "1c", "2/3", "1/3", 0.4432], ["Al", "1c", "2/3", "1/3", 0.9361], ["Al", "3d", 0.4961, 0.5039, 0.1937], ["Al", "3d", 0.8377, 0.1623, 0.6811]], "relaxed_in": "r²SCAN", "starting_structure": "a calculated one from the Alexandria database"}, "values": {"unscreened_plasma_energy_of_free_electrons_eV": 4.31, "least_unscreened_plasma_energy_over_polarisations_eV": 3.24, "polarisation_of_plasmon_and_onset": "across c", "lowest_plasmon_eV": 13.92, "interband_onset_eV": null, "reflectance_percent": {"450 nm": 77, "550 nm": 74, "633 nm": 74, "650 nm": 74}, "permittivity_at_633_nm": {"ε1": -21, "ε2": 32}, "dip_in_reflectance": {"wavelength_nm": 630, "reflectance_percent": 74}, "interband_ε2": {"0.5 eV": 174, "0.75 eV": 126, "1 eV": 87, "1.25 eV": 55, "1.5 eV": 44, "2 eV": 32, "3 eV": 12, "5 eV": 3.3}, "plasmonic_quality_−ε1/ε2_at_633_nm": 0.64, "colour_CIELAB": {"L*": 89, "a*": 0, "b*": -2, "C*": 2}, "sunlight_absorbed_by_an_opaque_piece_percent": 23, "daylight_through_a_10_nm_film_percent": 12, "width_of_hyperbolic_range_eV": 0.0, "absorption_of_a_small_sphere_in_water_um2_per_um3": {"400 to 700 nm": 7.6, "700 to 1350 nm": 2.2}, "mean_interband_ε2_from_800_to_2500_nm": 91}, "ground_state": {"method": "r²SCAN", "program": "dft", "energy_above_hull_meV_per_atom": 25, "magnetic_order": "none"}, "notes_on_the_results": {"notes": ["The free electrons' plasma energy is 4.31 eV (4.8 across c and 3.2 along c). The plasmon is given for light polarised across c, where the crystal conducts best. With the transitions between bands, the lowest plasmon lies at 13.92 eV, where that polarisation's ε₁ rises through zero and ε₂, with the free electrons' part, is 0.08.", "For light polarised across c, the ε₂ of the transitions between bands is already over 1 at 0.3 eV, the lowest energy that is looked at, so no onset is given. A clear window, in which it stays under 1 just above the plasmon, is looked for only where the plasmon lies under 5 eV.", "The absorption of a small sphere of it in water has no strong, clear peak between 0.5 and 5 eV, but rises to 78 μm² per μm³ by 5 eV. The sphere's plasmon needs ε₁ near −3.5 and a small ε₂.", "From 0.3 eV, the lowest energy that is looked at, to 0.76 eV, ε₁ is negative for one polarisation and positive for another. But to count as hyperbolic it has to be larger in size than ε₂ in both, and no such range is 0.05 eV wide. Within that stretch it comes nearest at 0.30 eV, where ε is −91 + 351i across c and 52 + 224i along c."]}, "run_times": {"this_property": ["r²SCAN single point with independent-particle optics (12 atoms, 288 k-points, 80 empty bands, k·p interpolation between the k-points): 9.2 min on 4 vCPUs (AMD EPYC)."]}}